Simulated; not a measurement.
{"formula": "YSc", "space_group": "Pmma", "property": "orbital make-up of the electronic states", "method": {"name": "r²SCAN, with Löwdin's projections of the states", "program": "our DFT code", "known_error": "In our tests on 61 crystals, our DFT code and VASP agreed within 0.05 eV on a centre and 1 point on a share nine times in ten, but another choice of orbitals often changes a share by 10 to 60% of itself, and typically moves a centre by 0.1 eV, or by 0.3 for an early metal's d and 0.7 for a metal's p."}, "notes": ["Our DFT code projects the states on free atoms' orbitals, made orthogonal by Löwdin's method, and our own script averages over energy, so counts and shares are approximate.", "A shell's centre is the mean energy of the middle 80% of its filled states, over all its element's atoms, and its marks are the means around their 10% and 90% points. Its count includes its share of the bonds, so a formally empty shell has one too.", "Energies are from the Fermi level, and states are counted down to −17 eV. A shell may have gaps between its marks, so its centre is a mean and needn't be a level. Weight in a distant band can pull a mark far out, and the centre too.", "Densities of states are of both spins, and are converged to about 5%, except beside narrow peaks and in dips. Those at the Fermi level are averaged over about 0.1 eV, so beside a steep edge they take in its tail.", "The rest of the states lies in shells that aren't named, such as most elements' outer s, or in no orbital, as between the atoms. Most metals' empty p shells aren't projected on, so their neighbours' counts and shares take in part of that weight.", "The d shells of Y and Sc are wide enough to take in part of the neighbours' states, so their weight in the filled states and at the Fermi level can be too high.", "The remaining notes are on the crystal's structure and ground state.", "r²SCAN can give a metal moments that are too large, or that the real one lacks, and can choose the wrong order."], "structure": {"cell": {"a": 5.593, "b": 3.48, "c": 6.005}, "sites": [["Y", "2e", 0.25, 0, 0.1746], ["Sc", "2f", 0.25, 0.5, 0.6598]], "relaxed_in": "r²SCAN", "starting_structure": "a calculated one from the Alexandria database"}, "values": {"filled_shells": {"Y 4d": {"electrons_per_atom": 2.2, "centre_eV": -1.07, "lower_mark_eV": -2.2, "upper_mark_eV": -0.3}, "Sc 3d": {"electrons_per_atom": 1.7, "centre_eV": -0.89, "lower_mark_eV": -1.9, "upper_mark_eV": -0.2}}, "states_at_the_fermi_level_per_eV_per_atom": 0.84, "mean_states_per_eV_per_atom_in_ranges_from_the_fermi_level": {"−1.5 to 0 eV": 1.2, "−0.3 to 0 eV": 0.85, "0 to 0.3 eV": 0.96, "0 to 1.5 eV": 1.67}, "shares_at_the_fermi_level_percent": {"Sc 3d": 45, "Y 4d": 43, "the rest": 12}, "states_at_the_fermi_level_per_eV_per_atom_of_its_element": {"Y 4d": 0.72, "Sc 3d": 0.75}}, "ground_state": {"method": "r²SCAN", "program": "our DFT code", "energy_above_hull_meV_per_atom": 30, "magnetic_order": "ferromagnetic"}, "notes_on_the_results": {"notes": ["Within 1.5 eV of the Fermi level the density of states, per eV and atom and averaged over about 0.1 eV, is highest (2.24) at +1.25 eV. Within 1.5 eV of the Fermi level it is lowest (0.80) at the lower end of that range.", "The remaining notes are on the crystal's structure and ground state.", "An estimate puts this formula's other structure higher. It rests on a stored DFT result in our DFT code's r²SCAN+rVV10, shifted by a fit to the scale of our DFT code's r²SCAN. Only the shift depends on a structure that a learned potential relaxed."]}, "run_times": {"this_property": ["Our DFT code, r²SCAN single point with density of states (4 atoms, 420 k-points, 2,508-point k-mesh for the density of states, spin-polarised): 27 s on 16 vCPUs (AMD EPYC)."]}}